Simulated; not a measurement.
{"formula": "VWAl", "space_group": "Cmcm", "property": "optical response and colour of a metal", "method": {"name": "r²SCAN", "program": "dft", "known_error": "In our tests on 21 metals, its reflectance near 633 nm missed the measured one by 4 percentage points in the median, but by 19 to 28 in copper, TiN and AuAl₂, and in an earlier test by 38 in VN."}, "notes": ["The spectrum is that of independent particles, without local fields or spin–orbit coupling. The free electrons' damping isn't calculated, but taken as 0.1 eV. The transitions between bands are smeared by 0.1 eV, and their lifetimes, which would smooth peaks and dips, are left out.", "A reflectance is a flat surface's at normal incidence, and the colour is that of its mirror reflection in daylight. They and ε are means over polarisations. The film is free-standing and has that mean ε, and the sunlight is AM1.5G. The sphere is far smaller than the wavelength, and a value for a range is a mean over photon energy.", "The lowest plasmon is taken as the first energy at which ε₁ rises through zero with an ε₂ under 2, or under 5 if that zero is sharp. The strongest peak of energy loss can lie far higher. Over 8 eV ε₁ often grazes zero, so the plasmon can be many eV wide, and another zero could have counted. Its energy hasn't been tested against measurement."], "values": {"unscreened_plasma_energy_of_free_electrons_eV": 4.34, "least_unscreened_plasma_energy_over_polarisations_eV": 3.88, "polarisation_of_plasmon_and_onset": "along a", "lowest_plasmon_eV": 21.78, "interband_onset_eV": null, "reflectance_percent": {"450 nm": 53, "550 nm": 56, "633 nm": 57, "650 nm": 57}, "permittivity_at_633_nm": {"ε1": 5.2, "ε2": 29}, "interband_ε2": {"0.5 eV": 63, "0.75 eV": 56, "1 eV": 37, "1.25 eV": 32, "1.5 eV": 27, "2 eV": 28, "3 eV": 19, "5 eV": 13}, "colour_CIELAB": {"L*": 80, "a*": 0, "b*": 2, "C*": 2}, "sunlight_absorbed_by_an_opaque_piece_percent": 41, "daylight_through_a_10_nm_film_percent": 16, "width_of_hyperbolic_range_eV": 0.0, "absorption_of_a_small_sphere_in_water_um2_per_um3": {"400 to 700 nm": 11, "700 to 1350 nm": 4.5}, "mean_interband_ε2_from_800_to_2500_nm": 42}, "structure": {"cell": {"a": 3.135, "b": 12.997, "c": 4.271}, "sites": [["V", "4c", 0, 0.0832, 0.25], ["W", "4c", 0, 0.4152, 0.25], ["Al", "4c", 0, 0.747, 0.25]], "relaxed_in": "r²SCAN", "starting_structure": "a calculated one from the Alexandria database"}, "ground_state": {"method": "r²SCAN", "program": "dft", "energy_above_hull_meV_per_atom": 91, "magnetic_order": "none"}, "notes_on_the_results": {"notes": ["The free electrons' plasma energy is 4.34 eV (4.6 along a, 3.9 along b and 4.5 along c). The plasmon is given for light polarised along a, where the crystal conducts best. That polarisation's ε₁ first rises through zero at 1.46 eV, but with an ε₂ of 23 that is too damped to count as a plasmon. The lowest zero that is sharp, or has little loss, is the plasmon at 21.78 eV.", "For light polarised along a, the ε₂ of the transitions between bands is already over 1 at 0.3 eV, the lowest energy that is looked at, so no onset is given. A clear window, in which it stays under 1 just above the plasmon, is looked for only where the plasmon lies under 5 eV.", "At 633 nm, by axis, ε is 6.4 + 22i along a, 10 + 35i along b and −1.3 + 29i along c. Depending on the polarisation, it reflects 51% along a, 59% along b and 60% along c, a contrast of 9 points.", "The absorption of a small sphere of it in water has no strong, clear peak between 0.5 and 5 eV, but rises to 41 μm² per μm³ by 5 eV. The sphere's plasmon needs ε₁ near −3.5 and a small ε₂.", "From 1.82 eV to 4.37 eV, ε₁ is negative for one polarisation and positive for another, and that is the widest of several such stretches. But to count as hyperbolic it has to be larger in size than ε₂ in both, and no such range is 0.05 eV wide. Within that stretch it comes nearest at 3.34 eV, where ε is 5.2 + 24i along a, −3.9 + 19i along b and 2.7 + 17i along c."]}, "run_times": {"this_property": ["r²SCAN single point with independent-particle optics (6 atoms, 750 k-points, 80 bands, k·p interpolation between the k-points): 92 s on 4 vCPUs (Intel Xeon)."]}}